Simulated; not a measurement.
{"formula": "ReO3Cl", "space_group": "P2_1/c", "property": "refractive index and optical absorption", "method": {"name": "r²SCAN+rVV10 by independent particles, moved to HSE06's gap, without excitons, local fields, phonons or spin–orbit coupling", "program": "dft", "known_error": "In our tests on three crystals of molecules or rare-gas atoms the refractive index was 6 to 9% too high, partly because their relaxed cells are denser than the measured ones."}, "notes": ["If p, d or f levels of Re form a band edge, spin–orbit coupling mixes them, which can brighten a weak or forbidden transition, though not one that parity forbids.", "The onsets rest on HSE06's gap, which is too narrow in such crystals, and leave out excitons, which lower a real edge and so take back much of that error, or reverse it. In our two tests, that gap lay 0.3 and 0.4 eV above the measured edge of absorption.", "Coordinates of k are in the reciprocal axes of the conventional cell.", "The remaining notes are on the crystal's structure and ground state.", "In a crystal of molecules, the gap in r²SCAN+rVV10 was typically 35 to 45% narrower than by G₀W₀ in our tests."], "caution": "Some of these results are doubtful; see the notes after them.", "values": {"refractive_index_at_long_wavelengths": 1.99, "electronic_permittivity": 3.97, "refractive_index_at_589_nm": 2.05, "refractive_index_at_589_nm_by_polarisation": {"at 19° from a": 2.03, "along b": 2.05, "at 52° from c": 2.06}, "birefringence_at_long_wavelengths": 0.023, "birefringence_at_589_nm": 0.024, "abbe_number": 25, "onset_of_direct_absorption_at_1_per_μm_eV": 5.16, "onset_above_band_gap_eV": 0.08, "onset_of_direct_absorption_at_10_per_μm_eV": 5.26, "direct_absorption_at_589_nm_per_μm": 0, "efficiency_of_an_ideal_solar_cell_0.5_μm_thick_by_direct_absorption_percent": 0.0}, "structure": {"cell": {"a": 5.529, "b": 8.774, "c": 8.801, "beta": 123.32}, "sites": [["Re", "4e", 0.074, 0.2255, 0.269], ["O", "4e", 0.0748, 0.1688, 0.4541], ["O", "4e", 0.1982, 0.0925, 0.8095], ["O", "4e", 0.2755, 0.7293, 0.4104], ["Cl", "4e", 0.3509, 0.0677, 0.2306]], "relaxed_in": "r²SCAN+rVV10", "starting_structure": "a calculated one from the Materials Project"}, "ground_state": {"method": "r²SCAN+rVV10", "program": "dft", "energy_above_hull_meV_per_atom": 0, "magnetic_order": "none"}, "notes_on_the_results": {"notes": ["Every transition is moved up by 1.07 eV, which makes the least direct gap 5.16 eV, as in HSE06. The band gap in HSE06 is 5.09 eV, and without phonons nothing is absorbed between the two.", "The transition across r²SCAN+rVV10's least direct gap, at a point near k = (0.09, 0.04, −0.44), is weak: its Kane energy 2|p|²/m is 0.33 eV, as a mean over polarisations. The first transition at that point whose mean Kane energy is 1 eV or more lies 0.36 eV higher. But absorption is strong just above that gap, so the transition across the least direct gap doesn't describe the edge.", "The polarisations' onsets lie close together: their spread, from where one reaches 1 per μm to where all do, is 0.06 eV.", "Up to 12 eV, the mean ε₂, smoothed by 0.1 eV, has peaks of 7.6 at 5.7 eV and 6.3 at 9.1 eV.", "Spin–orbit coupling, which is left out, narrows the least direct gap by 0.08 eV, and may move the onsets by as much."]}, "run_times": {"this_property": ["HSE06 single point with band energies (20 atoms, 20 k-points, bands at 8 k-points): 19 s on 16 vCPUs (Intel Xeon 6975P-C).", "r²SCAN+rVV10 single point with independent-particle optics (20 atoms, 48 k-points, 24-point k-mesh for the optics, 171 bands, k·p interpolation between the k-points): 2.4 min on 4 vCPUs (Intel Xeon).", "r²SCAN+rVV10 single point with independent-particle optics (20 atoms, 48 k-points, 1 k-point for the optics, 59 empty bands): 25 s on 16 vCPUs (Intel Xeon).", "Together these used 21 vCPU-minutes."]}}